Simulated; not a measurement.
{"material": "amorphous Hf₆₁La₃₉ oxynitride with 39% N", "nominal_atomic_percent": {"Hf": 24.3, "La": 15.54, "N": 23.46, "O": 36.7}, "how_its_cells_were_made": "The learned potential PET-MAD-S 1.6 cooled 6 melts of about 100 atoms (starting temperature 4400 to 4500 K) at 98 to 99 K/ps, with its pressure corrected to DFT's, to 45% of their starting temperature, and then to 300 K in a few ps. VASP, in r²SCAN+rVV10 without spin, then relaxed each glass's atoms and volume at 0 K. Springs kept the hot anions from pairing. So fast a quench leaves more disorder than a real glass has, and the composition may really crystallise or unmix.", "cell": "Number 5 of 6. One cell's values scatter about the glass's.", "atoms_in_the_cell": {"Hf": 25, "La": 16, "N": 24, "O": 38}, "structure": {"method": "A learned potential's quench, last relaxed in r²SCAN+rVV10 by our DFT code.", "cubic_cell_side_angstrom": 11.553, "positions_angstrom": {"Hf": [[0.05, 10.27, 11.0], [7.68, 0.93, 11.09], [0.37, 11.04, 7.28], [4.5, 4.0, 3.12], [5.75, 4.35, 6.53], [3.52, 9.1, 2.64], [2.08, 6.04, 3.58], [6.11, 9.47, 0.03], [5.88, 9.49, 5.79], [7.39, 2.65, 8.61], [10.42, 1.93, 9.84], [5.28, 1.75, 5.16], [4.03, 7.04, 5.66], [8.73, 7.65, 0.23], [2.12, 1.35, 9.21], [9.43, 10.86, 1.53], [1.86, 2.13, 6.16], [3.03, 10.21, 5.82], [3.83, 0.08, 11.45], [8.23, 6.52, 6.06], [9.08, 5.38, 8.71], [9.87, 6.11, 3.34], [10.43, 3.76, 6.6], [4.85, 2.99, 11.29], [0.47, 8.0, 1.63]], "La": [[2.62, 9.04, 9.1], [8.11, 4.31, 0.68], [6.35, 0.03, 2.67], [5.23, 0.06, 8.3], [3.8, 6.23, 0.42], [0.53, 3.62, 0.86], [0.02, 7.07, 6.53], [8.99, 9.61, 8.74], [2.55, 5.1, 8.73], [8.34, 0.21, 5.96], [9.82, 2.22, 3.46], [11.48, 6.72, 10.16], [2.47, 1.16, 2.94], [5.87, 7.39, 8.53], [6.61, 7.69, 3.15], [11.41, 10.04, 4.24]], "N": [[9.32, 3.22, 8.51], [5.34, 4.34, 1.3], [9.7, 5.2, 5.3], [5.1, 8.4, 1.4], [4.93, 11.37, 5.78], [5.87, 2.42, 7.13], [6.0, 0.03, 0.18], [7.83, 0.67, 8.94], [2.49, 11.48, 7.64], [2.39, 7.47, 2.13], [9.12, 7.33, 7.64], [0.09, 7.11, 3.6], [6.88, 2.77, 10.63], [4.19, 5.96, 3.9], [11.28, 9.91, 1.62], [4.11, 8.81, 7.08], [11.08, 5.23, 8.07], [8.72, 5.95, 10.59], [4.34, 8.82, 4.45], [9.92, 0.06, 11.02], [4.04, 1.4, 9.87], [3.33, 2.52, 4.92], [7.34, 5.06, 7.5], [7.93, 9.48, 1.24]], "O": [[10.14, 10.36, 6.52], [0.87, 0.48, 5.4], [0.32, 1.9, 2.41], [5.96, 3.89, 4.64], [2.11, 6.49, 5.58], [0.76, 2.37, 10.41], [1.44, 7.2, 8.44], [0.58, 3.51, 5.64], [1.17, 8.5, 11.25], [1.57, 5.44, 11.09], [9.63, 11.33, 3.52], [6.9, 9.74, 7.52], [4.55, 10.02, 10.22], [0.05, 9.93, 8.95], [7.06, 9.88, 4.28], [10.06, 8.72, 10.69], [2.43, 4.34, 2.54], [7.24, 8.39, 10.3], [3.36, 1.92, 0.81], [8.3, 1.12, 1.54], [9.93, 3.06, 11.39], [10.58, 6.82, 1.0], [2.19, 10.32, 3.84], [3.78, 10.96, 1.83], [8.17, 6.46, 1.88], [1.88, 11.23, 10.69], [4.4, 5.69, 7.23], [2.36, 2.91, 7.94], [6.27, 7.27, 5.82], [4.07, 7.18, 9.82], [10.01, 4.31, 2.38], [4.13, 4.43, 10.27], [1.19, 9.36, 6.27], [9.64, 2.06, 5.77], [0.0, 1.23, 8.2], [8.71, 7.49, 4.33], [4.94, 1.85, 3.06], [7.19, 1.33, 4.4]]}}, "density": {"method": "The volume that VASP's r²SCAN+rVV10 gave after the learned potential's quench.", "known_error": "It was 4% from the measured density (root mean square) in 45 oxide glasses and dense films.", "g_per_cm3": 8.22}, "thermal_conductivity": {"method": "Calculated by the harmonic theory of Allen and Feldman, in r²SCAN+rVV10 without spin, by our plane-wave PAW DFT code. That relaxed the cell's atoms again at its volume, to 0.003 eV/Å, and found its force constants by perturbation theory, at 500 eV and Γ. They were interpolated to 4×4×4 wavevectors, with the long-ranged forces of the Born charges. A mode's diffusivity sums its couplings to the others by the heat flux, and we gave that sum's delta function a Gaussian's standard deviation of 0.91 meV, which is four spacings of the lower half of the modes. The modes have Bose–Einstein statistics, and the structure is frozen at every temperature. Anharmonicity, the long free paths of sound waves, any electrons' heat and a film's interfaces are left out.", "known_error": "It usually reads low, and it failed its check on films. For about 55 bulk oxide glasses at room temperature, it gave a median 0.8 of the measured value, and 0.65 to 1.1 for eight in ten. About a quarter of those were measured as diffusivities, which we multiplied by our own heat capacities. For 19 oxide and nitride films the median was 0.8 too, but that range was 0.5 to 1.6, and it predicted the changes between one laboratory's films no better than assuming none. In–Zn and In–Ga–Zn oxides read 0.45 to 0.75, and no oxide of Hf or Zr could be checked. Other temperatures are nearly unchecked, and the cold values can be much lower still, as Si₃N₄'s was at 100 K.", "at_300_k_w_per_m_k": 0.745, "along_x_y_and_z_at_300_k_w_per_m_k": [0.716, 0.735, 0.785], "by_temperature_w_per_m_k": {"100 K": 0.406, "150 K": 0.534, "200 K": 0.628, "250 K": 0.697, "300 K": 0.745, "400 K": 0.805, "500 K": 0.839, "600 K": 0.858}}, "dielectric_response": {"method": "Perturbation theory in r²SCAN+rVV10 by our DFT code, on a shifted 2×2×2 mesh, with the ions' part from the harmonic modes at Γ. One soft mode can dominate that part in a cell.", "known_error": "These weren't themselves checked against measurements. In 356 oxide cells both constants were a median 2% above those of a method in VASP, whose static constant erred by about 25% against measured oxides. That one was 1.6 to 1.8 times too high for five of nine films with much La or Zr, and only 0.4 to 0.6 of the four highest measured constants, those of Nb₂O₅, SrTa₂O₆, LaLuO₃ and a bismuth borate.", "electronic_dielectric_constant": 5.35, "static_dielectric_constant": 24.6, "mean_born_charges_e": {"Hf": 4.5, "La": 4.25, "N": -3.21, "O": -2.72}}, "run_times": ["r²SCAN+rVV10 relaxation, perturbation theory with a field and Allen–Feldman sums in our DFT code (103 atoms): 1,068 s on 16 vCPUs (AMD EPYC)."]}